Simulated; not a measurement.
{"formula": "Ra2LaMoO6", "space_group": "C2/m", "property": "refractive index and optical absorption", "method": {"name": "r²SCAN+U by independent particles, moved to HSE06's gap, without excitons, local fields, phonons or spin–orbit coupling", "program": "dft", "known_error": "We have no test on magnets, and in our tests on 54 other crystals with direct gaps over 1.2 eV, it missed the refractive index measured below the gap by 3% on average."}, "notes": ["In a magnet one shift for all transitions is crude, and those within an ion's own shell, which colour many such crystals, are missing. r²SCAN+U misplaces the f levels of La, so the transitions from or to them are unreliable.", "Spin–orbit coupling, which is left out, may change the gap and this spectrum.", "The onsets share the error of HSE06's gap. In our one test on a magnet of a 4d or 5d metal HSE06's gap was about 2 eV wider than the measured one, and in 44 magnetic insulators of 3d metals it missed by 0.7 eV on average.", "The remaining notes are on the crystal's structure and ground state.", "Nearly all the compounds of Ra from which the hull is built are copies of like elements' compounds, so a missing competing phase is likelier than usual.", "The gap in r²SCAN+U may be too narrow, but a U on Mo or W can also open a gap in a crystal that is really a metal.", "r²SCAN+U can choose the wrong magnetic order, or give one to a crystal that really has none.", "A U can give moments to a compound with one d electron that really has none, as it does the metal SrVO₃, and VO₂, whose ions really pair."], "caution": "Some of these results are doubtful; see the notes after them.", "structure": {"cell": {"a": 8.609, "b": 8.79, "c": 6.129, "beta": 134.53}, "sites": [["Ra", "4g", 0, 0.2512, 0], ["La", "2c", 0, 0, 0.5], ["Mo", "2d", 0, 0.5, 0.5], ["O", "4h", 0, 0.2693, 0.5], ["O", "4i", 0.2537, 0, 0.4489], ["O", "4i", 0.2955, 0, 0.0392]], "relaxed_in": "r²SCAN+U (U = 2.7 eV on Mo)", "starting_structure": "a guess, made by putting other elements into another crystal's structure, with its cell estimated from like compounds, by learned potentials and a fit to DFT's volumes"}, "values": {"refractive_index_at_long_wavelengths": 2.2, "electronic_permittivity": 4.84, "refractive_index_at_589_nm": 2.28, "refractive_index_at_589_nm_by_polarisation": {"at 4° from b": 2.27, "at 11° from c": 2.27, "nearly perpendicular to the bc plane": 2.3}, "birefringence_at_long_wavelengths": 0.044, "birefringence_at_589_nm": 0.04, "abbe_number": null, "onset_of_direct_absorption_at_1_per_μm_eV": 3.06, "onset_above_band_gap_eV": 1.82, "onset_of_direct_absorption_at_10_per_μm_eV": 3.11, "direct_absorption_at_589_nm_per_μm": 0.25, "efficiency_of_an_ideal_solar_cell_0.5_μm_thick_by_direct_absorption_percent": 8.0}, "ground_state": {"method": "r²SCAN+U", "program": "dft", "energy_above_hull_meV_per_atom": 0, "magnetic_order": "antiferromagnetic"}, "notes_on_the_results": {"notes": ["Every transition is moved up by 0.30 eV, which makes the least direct gap 1.29 eV, as in HSE06. The band gap in HSE06 is 1.24 eV, and without phonons nothing is absorbed between the two.", "The transition across r²SCAN+U's least direct gap is forbidden or nearly so: its Kane energy 2|p|²/m is under 0.01 eV. No transition at that point up to 3.0 eV higher has a mean Kane energy of 1 eV.", "Direct absorption that is under 1 per μm, but can still matter in a thick piece, begins at the least direct gap of 1.29 eV.", "Some polarisation reaches 1 per μm at 2.88 eV, and at 3.13 eV all of them do, a spread of 0.25 eV. The first polarisation lies nearly perpendicular to the ab plane and the last at 3° from a, 88° apart. In between, the strongest absorption falls back to 0.24 per μm, at 3.02 eV.", "Up to 8 eV, the mean ε₂, smoothed by 0.1 eV, has peaks of 1.3 at 3.2 eV, 3.5 at 4.4 eV and 4.8 at 5.0 eV.", "Light of 589 nm lies above the direct gap, so the index there is the real part of a complex one, which we haven't tested and which can change fast with the wavelength. The mean index rises by 0.0839 from 656 to 486 nm, for an Abbe number of 15.3, which doesn't count, since the crystal absorbs at or near those wavelengths.", "Sunlight (AM1.5G) offers 37.9 mA/cm² above the band gap of 1.24 eV, of which a film 500 nm thick on a mirror, with no reflection at its front, absorbs 9.6 by direct transitions. With only the radiative loss of a perfect absorber with that gap, a film's efficiency would be 8.0%.", "HSE06 can hold up moments and open a false gap in a compound of a 4d or 5d metal that is really a metal, as many ruthenates and molybdates are.", "The remaining notes are on the crystal's structure and ground state.", "The crystal's relaxation began in space group P-1 with 10 atoms in the primitive cell, and ended within 0.03 Å of the higher symmetry of space group C2/m."]}, "run_times": {"this_property": ["HSE06 single point with band energies, 2 runs (20 atoms, 18 k-points, bands at 7 k-points, spin-polarised): 55 to 59 s each on 32 vCPUs (Intel Xeon).", "PBEsol+U single point, 2 runs (20 atoms, 8 k-points, spin-polarised): 17 to 20 s each on 4 vCPUs (Intel Xeon).", "PBEsol+U search for the lowest filling of the orbitals (20 atoms, 8 k-points, spin-polarised, light settings): 2.5 min on 4 vCPUs (Intel Xeon).", "r²SCAN+U single point with independent-particle optics, 2 runs (20 atoms, 108 k-points, spin-polarised): 54 s (1 k-point for the optics, 81 empty bands) and 36 min (122 empty bands, k·p interpolation between the k-points) on 16 vCPUs (Intel Xeon).", "Together these used 11 vCPU-hours."]}}